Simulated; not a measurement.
{"formula": "Cs3RuCl7", "space_group": "P4/mbm", "property": "relaxed structure and formation energy", "method": {"name": "r²SCAN+rVV10", "program": "dft"}, "notes": ["A learned potential took the relaxation's first steps, and DFT finished it. No distortion of lower symmetry was looked for, except any that an order of spins or orbitals brings, so the crystal may be unstable against one.", "The hull is built from a list of measured and predicted phases of these elements, in the same method. Most of those were relaxed by a learned potential and then loosely by DFT, which in a few left the potential's cell as it was.", "In our tests the cohesive energies of 22 transition metals missed by 0.4 eV per atom on average, and a compound carries its elements' errors in proportion.", "A label such as Cs1 counts that element's sites, in the structure's order.", "The formation energy is relative to bcc Cs, hcp Ru and Cl₂ molecules.", "Our list of phases has no other structure of this formula, so none was compared.", "Its gap is called direct or indirect in the zone of the magnetic cell, which is twice as large as the crystal's primitive cell and folds its bands.", "Without a U, the gap in r²SCAN+rVV10 of a compound with moments on an open d shell can be several times too narrow.", "The calculation leaves out spin–orbit coupling, which is strong on Ru, and can change or remove the moments, and with them the order and any gap.", "r²SCAN+rVV10 can choose the wrong magnetic order, or give one to a crystal that really has none."], "values": {"formation_energy_eV_per_atom": -1.714, "energy_above_hull_meV_per_atom": 35, "cohesive_energy_eV_per_atom": 3.37, "band_gap_eV": 0.45, "gap_is_direct": true, "least_direct_gap_eV": 0.45, "density_g_per_cm3": 3.59, "volume_Å3_per_atom": 31.41, "magnetic_order": "antiferromagnetic", "kind_of_order_is_decided_in_this_method": true, "net_moment_μB_per_formula_unit": 0.0, "dimensions_of_bonding": 3, "is_polar": false, "nearest_neighbours_Å": {"Ru–Cl": 2.33, "Cs–Cl": 3.42}, "neighbours": {"Cs1": "6 Cl (2 at 3.55 and 4 at 3.67 Å) [CsCl₆ octahedron; 8 more Cl at 4.27 Å]", "Cs2": "10 Cl at 3.42 to 3.62 Å", "Ru": "6 Cl (4 at 2.33 and 2 at 2.34 Å) [RuCl₆ octahedron]", "Cl1": "6 Cs (2 at 3.55 and 4 at 3.62 Å)", "Cl2": "1 Ru at 2.34 Å and 4 Cs (2 at 3.56 and 2 at 3.67 Å)", "Cl3": "1 Ru at 2.33 Å and 3 Cs (1 at 3.42 and 2 at 3.55 Å)"}, "lowest_mixture_of_other_formulas": [{"formula": "Cs2RuCl6", "space_group": "Fm-3m", "share_of_atoms": 0.818, "formation_energy_eV_per_atom": -1.617, "structure_is_by_analogy": true}, {"formula": "CsCl", "space_group": "Pm-3m", "share_of_atoms": 0.182, "formation_energy_eV_per_atom": -2.341, "structure_is_from": "the Materials Project"}], "energy_above_that_mixture_meV_per_atom": 35}, "structure": {"cell": {"a": 9.859, "c": 7.109}, "sites": [["Cs", "2a", 0, 0, 0], ["Cs", "4h", 0.1788, 0.6788, 0.5], ["Ru", "2d", 0, 0.5, 0], ["Cl", "2b", 0, 0, 0.5], ["Cl", "4g", 0.1681, 0.6681, 0], ["Cl", "8k", 0.382, 0.882, 0.2313]], "relaxed_in": "r²SCAN+rVV10", "before_relaxation": {"source": "a calculated one from the Alexandria database", "space_group": "P4/mbm", "cell": {"a": 10.189, "c": 7.308}, "sites": [["Cs", "2a", 0, 0, 0], ["Cs", "4h", 0.1796, 0.6796, 0.5], ["Ru", "2d", 0, 0.5, 0], ["Cl", "2b", 0, 0, 0.5], ["Cl", "4g", 0.1635, 0.6635, 0], ["Cl", "8k", 0.3851, 0.8851, 0.2283]]}}, "notes_on_the_results": {"on_the_method": {"known_error": "On compounds with a large volume per atom in our tests, it missed measured formation enthalpies by 0.06 eV per atom and volumes by 1.7% on average. Its competing phases and elements may have used any of our builds. Put on one zero, their energies agreed within 0.13 meV per atom in nine of ten, but about one magnetic run in fifty ended in another state."}}, "run_times": {"relaxation_and_ground_state": ["The learned potential PET-MAD, first guess at the structure, which DFT may not use (22 atoms): 5 s on 4 vCPUs (AMD EPYC).", "r²SCAN+rVV10 single point, 2 runs (22 atoms): 15 s (36 k-points, light settings) and 34 s (16 k-points, spin-polarised) on 4 vCPUs (Intel Xeon).", "r²SCAN+rVV10 single point, 11 runs (spin-polarised): from 12 s (22 atoms, 54 k-points) to 35 s (22 atoms, 72 k-points) on 16 vCPUs (Intel Xeon), summing to 4.2 min.", "r²SCAN+rVV10 relaxation (22 atoms, 24 k-points, spin-polarised, 4 steps): 31 s on 16 vCPUs (Intel Xeon).", "r²SCAN+rVV10 single point with band energies, 2 runs (44 atoms, 36 k-points, spin-polarised): 48 s (bands at 29 k-points) and 51 s (bands at 13 k-points) on 16 vCPUs (Intel Xeon).", "Together these used 1.8 vCPU-hours."]}}